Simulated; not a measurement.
{"formula": "ZnMnSiO4", "space_group": "Cmcm", "property": "magnetic ordering temperature, exchange couplings and magnons", "method": {"name": "r²SCAN+U (U = 1.7 eV on Mn) fit to collinear orders' energies, with a classical Monte Carlo", "program": "The DFT code and UppASD 6.0.2", "known_error": "On oxides and fluorides with a U it was mostly too low, and came within a quarter of the measured ordering temperature for 7 of 9 in our first test but only 1 of 11 in a second, where it gave 0.1 to 2 times the measured one, and it was far too high for a ferromagnetic iodide."}, "notes": ["These values belong to the calculated collinear order, which may well not be the real one, and another order would have others.", "The couplings are from the energies of collinear orders, with the relaxed crystal held. 15 runs were made, in cells of up to 28 atoms. The k-meshes have 30 to 60 points.", "The model leaves out anisotropy, which can hold a collinear order against a small gain.", "The Curie–Weiss temperature is much rougher than an ordering temperature, and can have the wrong sign where couplings compete.", "A coupling's neighbours are the number of such pairs that an atom of its first site has, on average.", "With the same couplings, quantum spins S would have mean-field and Curie–Weiss temperatures (S + 1)/S times as large as these classical ones.", "With a U the couplings and magnons may still be too strong. Classical spins order too low, which can hide that in the temperature.", "The remaining notes are on the crystal's structure and ground state.", "In our tests on oxides of divalent Mn or Ni, the gap in r²SCAN with a U was mostly too narrow, by up to 1.8 eV.", "r²SCAN+U can choose the wrong magnetic order, or give one to a crystal that really has none."], "caution": "Some of these results are doubtful; see the notes after them.", "values": {"neel_temperature_K": null, "mean_field_temperature_K": null, "curie_weiss_temperature_K": -88, "model_keeps_the_order": false, "magnon_bandwidth_meV": null, "mean_spins_with_what_they_induce_μB": {"Mn": 5.0}, "chief_couplings": [{"pair": "Mn–Mn", "distance_Å": 3.06, "neighbours": 2, "spins": "opposed", "J_meV": -8.8}, {"pair": "Mn–Mn", "distance_Å": 5.22, "neighbours": 4, "spins": "parallel", "J_meV": 0.08}, {"pair": "Mn–Mn", "distance_Å": 5.74, "neighbours": 2, "spins": "parallel", "J_meV": -0.9}, {"pair": "Mn–Mn", "distance_Å": 6.05, "neighbours": 8, "spins": "opposed", "J_meV": -0.35}, {"pair": "Mn–Mn", "distance_Å": 6.13, "neighbours": 2, "spins": "parallel", "J_meV": -0.15}, {"pair": "Mn–Mn", "distance_Å": 6.5, "neighbours": 4, "spins": "opposed", "J_meV": -0.16}]}, "structure": {"cell": {"a": 5.738, "b": 8.728, "c": 6.126}, "sites": [["Zn", "4c", 0, 0.3364, 0.25], ["Mn", "4a", 0, 0, 0], ["Si", "4c", 0, 0.6446, 0.25], ["O", "8f", 0, 0.2467, 0.5349], ["O", "8g", 0.2237, 0.5247, 0.25]], "relaxed_in": "r²SCAN+U (U = 1.7 eV on Mn)", "starting_structure": "a calculated one from the Alexandria database"}, "ground_state": {"method": "r²SCAN+U", "program": "dft", "energy_above_hull_meV_per_atom": 28, "magnetic_order": "antiferromagnetic"}, "notes_on_the_results": {"notes": ["They are fitted to E = −Σ J e·e over pairs of unit vectors, so a positive J favours parallel spins. There are 6 couplings, out to 6.5 Å, which take in those of longer bonds. The fit misses the energies by 0.00 meV per spin, where those energies span 21 meV per spin.", "All of one atom's couplings add up to: Mn +19.1 meV. In such a sum each counts as positive where it favours this order. In the model, parallel spins lie 21 meV per spin above this order, with the structure held.", "Cooled in UppASD, the model ends in a spiral or canted state, 0.16 meV per spin below this order. That gain is 1.6% of the cooled state's energy. In that state the Mn–Mn pairs at 5.74 Å that are parallel in this order have a mean cosine of −0.22, and the Mn–Mn pairs at 6.05 Å that are opposed in this order have a mean cosine of −0.62.", "In a classical Monte Carlo (UppASD) the cooled state orders at 27 K, against 75 K in mean field. Since that state isn't the collinear order that was calculated, neither of its temperatures is given as a value."]}, "run_times": {"this_property": ["r²SCAN+U single point, 9 runs (spin-polarised): from 17 s (14 atoms, 60 k-points) to 34 s (28 atoms, 30 k-points) on 4 vCPUs (AMD EPYC), summing to 3.9 min.", "r²SCAN+U single point, 6 runs (28 atoms, spin-polarised): from 8 s to 14 s (both of those: 36 k-points) on 16 vCPUs (AMD EPYC), summing to 66 s.", "UppASD, classical Heisenberg Monte Carlo temperature scan with the model's ground state (2 spins and 22 couplings per cell, supercells of some thousands of spins): 83 s on 16 vCPUs (AMD EPYC).", "Together these used 55 vCPU-minutes."]}}